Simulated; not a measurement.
{"formula": "Sc5Pd4Pt", "space_group": "P4/mmm", "property": "orbital make-up of the electronic states", "method": {"name": "r²SCAN, with Löwdin's projections of the states", "program": "our DFT code", "known_error": "In our tests on 61 crystals, our DFT code and VASP agreed within 0.05 eV on a centre and 1 point on a share nine times in ten, but another choice of orbitals often changes a share by 10 to 60% of itself, and typically moves a centre by 0.1 eV, or by 0.3 for an early metal's d and 0.7 for a metal's p."}, "notes": ["Our DFT code projects the states on free atoms' orbitals, made orthogonal by Löwdin's method, and our own script averages over energy, so counts and shares are approximate.", "A shell's centre is the mean energy of the middle 80% of its filled states, over all its element's atoms, and its marks are the means around their 10% and 90% points. Its count includes its share of the bonds, so a formally empty shell has one too.", "Energies are from the Fermi level, and states are counted down to −12 eV, or −17 for Sc 3d. A shell may have gaps between its marks, so its centre is a mean and needn't be a level. Weight in a distant band can pull a mark far out, and the centre too.", "Densities of states are of both spins, and are converged to about 5%, except beside narrow peaks and in dips. Those at the Fermi level are averaged over about 0.1 eV, so beside a steep edge they take in its tail.", "The rest of the states lies in shells that aren't named, such as most elements' outer s, or in no orbital, as between the atoms. Most metals' empty p shells aren't projected on, so their neighbours' counts and shares take in part of that weight.", "The d shell of Sc is wide enough to take in part of the neighbours' states, so its weight in the filled states and at the Fermi level can be too high.", "These states are calculated without spin–orbit coupling, which would split Pt 5d."], "values": {"filled_shells": {"Sc 3d": {"electrons_per_atom": 1.7, "centre_eV": -2.59, "lower_mark_eV": -4.7, "upper_mark_eV": -0.3}, "Pd 4d": {"electrons_per_atom": 9.3, "centre_eV": -3.69, "lower_mark_eV": -4.6, "upper_mark_eV": -2.6}, "Pt 5d": {"electrons_per_atom": 9.0, "centre_eV": -3.94, "lower_mark_eV": -5.0, "upper_mark_eV": -2.4}}, "states_at_the_fermi_level_per_eV_per_atom": 0.58, "mean_states_per_eV_per_atom_in_ranges_from_the_fermi_level": {"−1.5 to 0 eV": 0.47, "−0.3 to 0 eV": 0.55, "0 to 0.3 eV": 0.67, "0 to 1.5 eV": 1.14}, "shares_at_the_fermi_level_percent": {"Sc 3d": 54, "Pd 4d": 13, "Pt 5d": 4, "the rest": 29}, "states_at_the_fermi_level_per_eV_per_atom_of_its_element": {"Sc 3d": 0.63, "Pd 4d": 0.19, "Pt 5d": 0.22}}, "structure": {"cell": {"a": 3.296, "c": 16.424}, "sites": [["Sc", "1a", 0, 0, 0], ["Sc", "2g", 0, 0, 0.2005], ["Sc", "2g", 0, 0, 0.4016], ["Pd", "2h", 0.5, 0.5, 0.1004], ["Pd", "2h", 0.5, 0.5, 0.3008], ["Pt", "1d", 0.5, 0.5, 0.5]], "relaxed_in": "r²SCAN", "starting_structure": "a calculated one from the Alexandria database"}, "ground_state": {"method": "r²SCAN", "program": "our DFT code", "energy_above_hull_meV_per_atom": 8, "magnetic_order": "none"}, "notes_on_the_results": {"notes": ["Within 1.5 eV of the Fermi level the density of states, per eV and atom and averaged over about 0.1 eV, is highest (1.89) at +1.10 eV. Within 1.5 eV of the Fermi level it is lowest (0.33) at −1.10 eV."]}, "run_times": {"this_property": ["Our DFT code, r²SCAN single point with density of states (10 atoms, 363 k-points, 1,600-point k-mesh for the density of states): 20 s on 16 vCPUs (AMD EPYC)."]}}